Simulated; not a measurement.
{"formula": "AgNbO(SeO3)2", "space_group": "Cmcm", "property": "Bader charges", "method": {"name": "r²SCAN+rVV10, with Bader's analysis of the density", "program": "our DFT code", "known_error": "In our tests on over 100 crystals, our DFT code's and VASP's mean charges of an element differed by 0.01 e in the median, and by about 0.3 e at most, in perchlorates, where our DFT code's match a calculation with all the electrons."}, "notes": ["Sites are numbered by element in the order of the structure's list, and are given only where an element's atoms differ by 0.05 e or more.", "A Bader charge is not an oxidation state: in a salt it's usually smaller, and in an alloy it also counts how the atoms share the space.", "Our own script averages the atoms' charges, and gives any maximum of the density on a bond between two like atoms of a non-metal or metalloid to those atoms.", "The remaining notes are on the crystal's structure and ground state.", "r²SCAN+rVV10 puts Cu's and Ag's filled d levels too high, so such a compound's gap is typically 0.8 to 1.5 eV too narrow, and can close."], "structure": {"cell": {"a": 10.691, "b": 7.748, "c": 7.288}, "sites": [["Ag", "4a", 0, 0, 0], ["Nb", "4b", 0, 0.5, 0], ["Se", "8g", 0.2127, 0.2351, 0.25], ["O", "4c", 0, 0.5829, 0.25], ["O", "8g", 0.1462, 0.0406, 0.25], ["O", "16h", 0.1318, 0.3287, 0.0665]], "relaxed_in": "r²SCAN+rVV10", "starting_structure": "a measured one from the Crystallography Open Database"}, "values": {"mean_charges_e": {"Ag": 0.75, "Nb": 2.92, "Se": 2.15, "O": -1.14}, "charges_of_unlike_sites_e": {"O1": -1.15, "O2": -1.1, "O3": -1.15}, "mean_basin_volumes_Å3": {"Ag": 19.8, "Nb": 8.9, "Se": 13.2, "O": 13.7}}, "ground_state": {"method": "r²SCAN+rVV10", "program": "our DFT code", "energy_above_hull_meV_per_atom": 0, "magnetic_order": "none"}, "run_times": {"this_property": ["Our DFT code, r²SCAN+rVV10 single point with Bader charges (22 atoms, 128 k-points): 14 s on 16 vCPUs (AMD EPYC)."]}}